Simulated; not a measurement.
{"formula": "KBr", "space_group": "Fm-3m", "property": "an insulator's quasiparticle gap, with spin–orbit coupling", "method": {"name": "G₀W₀ with spin–orbit coupling, starting from the crystal as relaxed in r²SCAN+rVV10", "program": "dft", "run_in": "G₀W₀ with spin–orbit coupling", "as_run": ["G₀W₀ from r²SCAN, by the DFT code, on the structure that r²SCAN+rVV10 relaxed in the DFT code, with the screening's full dependence on frequency and without phonons. Each band edge is then moved as spin–orbit coupling moves it in r²SCAN."], "by_quantity": ["band gap, least direct gap: G₀W₀ from r²SCAN, plus r²SCAN's shift by spin–orbit coupling"], "in_general": "One step of many-body perturbation theory corrects the band edges, usually r²SCAN's. With elements beyond Ni, each then moves as spin–orbit coupling moves it in r²SCAN. Excitons and phonons are left out. On 23 heavy-atom crystals it missed measured gaps by 0.2 eV on average and 0.9 at worst, mostly too wide. Beyond those, CsF's was 0.8 too narrow. Copper's filled d levels make gaps about 1 eV too narrow, probably partly because our basis is incomplete. The DFT code calculates the quasiparticle levels, and r²SCAN's with and without the coupling. Our own scripts extrapolate the first in plane waves and k-points, interpolate them onto the crystal's denser bands, and add the coupling's effect.", "caveats": ["No parameter was fitted to measurement, but r²SCAN is G₀W₀'s usual start here because it came nearest to measured gaps in tests, which may have included this crystal."]}, "notes": ["G₀W₀ from r²SCAN, by the DFT code, on the structure that r²SCAN+rVV10 relaxed in the DFT code, with the screening's full dependence on frequency and without phonons. Each band edge is then moved as spin–orbit coupling moves it in r²SCAN."], "structure": {"cell": {"a": 6.54}, "sites": [["K", "4a", 0, 0, 0], ["Br", "4b", 0.5, 0.5, 0.5]], "relaxed_in": "r²SCAN+rVV10", "starting_structure": "a measured one from the Crystallography Open Database"}, "values": {"band_gap_by_G₀W₀_plus_r²SCAN's_shift_by_spin–orbit_coupling_in_eV": 7.4, "least_direct_gap_by_G₀W₀_plus_r²SCAN's_shift_by_spin–orbit_coupling_in_eV": 7.4, "excess_of_the_least_direct_gap_over_the_band_gap_by_G₀W₀_plus_r²SCAN's_shift_by_spin–orbit_coupling_in_eV": 0}, "notes_on_the_results": {"notes": ["Band gap in G₀W₀, with spin–orbit coupling: 7.40 eV, direct, at Γ. Without the coupling the band gap is 7.56 eV. The steps and the error that follow are of that gap.", "In r²SCAN without rVV10, G₀W₀'s two edge states lie 5.16 eV apart. With bare exact exchange in place of r²SCAN's exchange and correlation they would lie 12.1 eV apart, so screening takes back 4.5 eV. The quasiparticles' weights Z are 0.82 at the top and 0.87 at the bottom.", "Convergence: 64 k-points, with the screening and the empty bands cut off at 100 eV, give an unconverged 7.26 eV. Extrapolating the mesh, from 27 and 64 points, changes that by −0.01 eV. Extrapolating the basis, by runs with harder PAW files and cutoffs of up to 400 eV on a coarser mesh, and by a remainder that is fitted to higher cutoffs in small cells, changes it by +0.31 eV. The numerical error is about ±0.06 eV, mostly from the basis."], "on_the_method": {"caveats": ["The numerical error is about ±0.06 eV, mostly from the basis."], "uncertainty_of_the_calculation": {"band gap": "0.06 eV"}}}, "run_times": {"this_calculation": ["G₀W₀@r²SCAN quasiparticle energies with their ground state, 6 runs (2 atoms): from 2 s (2×2×2 k-mesh, 167 bands, 100 eV screening cutoff) to 1.8 min (2×2×2 k-mesh, 1,283 bands, 400 eV screening cutoff) on 4 vCPUs (Intel Xeon), summing to 2.5 min.", "r²SCAN+rVV10 single point with band energies (2 atoms, 5×5×5 k-mesh, bands at 7 k-points): 2 s on 4 vCPUs (Intel Xeon).", "r²SCAN single point, 2 runs (2 atoms): 1 s (5×5×5 k-mesh) and 2 s (8×8×8 k-mesh) on 4 vCPUs (Intel Xeon).", "r²SCAN single point with band energies, 2 runs (2 atoms, 5×5×5 k-mesh): 1 s (bands at 47 k-points) and 1 s (bands at 2 k-points) on 4 vCPUs (Intel Xeon).", "r²SCAN+SOC single point with band energies (2 atoms, 5×5×5 k-mesh, with a search for the band edges over many further k-points): 4 s on 4 vCPUs (Intel Xeon).", "Together these used 11 vCPU-minutes."]}}